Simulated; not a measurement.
{"material": "amorphous SiO₂/largely crystalline HfO₂ with an oxide layer of 50% Sc and 50% W", "family": "dipole layers between amorphous silica and largely crystalline hafnia", "design": {"dopant": "W", "codopant": "Sc", "share": 50}, "added_cations_1e14_per_cm2": {"Sc": 3.63, "W": 3.63}, "method": "Learned potentials made this structure. NEP89 quenched the two films, and PET-MAD relaxed them, and then, with every mass set to 25 u, melted the middle of the stack at 5000 K, held it at 3200 K for 4.5 ps, cooled it to 1400 K in 9 ps and then to 100 K, and relaxed it. r²SCAN at 500 eV (PAW, Γ point, dipole correction) then relaxed it for up to 12 steps, towards 0.12 eV/Å. Atoms tagged 0 stayed where the potentials put them, and those tagged 2 moved as one body. The undoped stacks' and crystalline oxides' values were calculated beforehand in the DFT code, with the same PAW files. A threshold shift is the vacuum step of a blank, which is the same stack with a layer of HfO₂, less this stack's.", "check_against_measurements": "This method missed its check: for six elements, differences between mean shifts were 0.32 V off, where 0.25 was allowed and predicting no change gives 0.44. That supports a large change's direction, and not its size. The other quantities are unchecked. Measured with Sc alone, in other stacks: −0.05 V for a whole film of its oxide, with fixed charge taken out (Adachi et al., ECS Transactions 11(4), 157, 2007). No measured shift was compared for W.", "limits": "There is no silicon channel, gate metal or fixed charge, and the layer was put at the interface by hand. The potentials have no explicit long-range electrostatics. PET-MAD's energies favour large dipoles more than r²SCAN's do, so it probably exaggerates differences between layers. The slab's free faces can set its gap. The melt's height is fixed by an assumed volume for each oxide, which the added thickness mostly repeats.", "note": "This is one small glass. Its step scatters from glass to glass by 0.6 to 1.2 V, depending on the layer, so only the mean of many is a prediction. A state's shares are as the DFT code divides it among the atoms, and another division would give other shares.", "zero_of_the_shifts": "The blank only adds HfO₂ to HfO₂, which should shift nothing, yet its vacuum step lies 0.26 ± 0.05 V from that of the stack with no layer, for an unknown cause. So the zero of these shifts is unsure by about that much, and those from the blank were mostly more negative than the measured ones. This layer's mean shift is negative from the blank and positive from the stack with no layer, so the calculation doesn't show which way it moves a threshold.", "threshold_shift_of_all_cells_V": {"mean": -0.121, "standard_error": 0.074, "cells": 128, "mean_from_the_stack_with_no_layer": 0.144}, "r2SCAN": {"vacuum_step_hafnia_less_silica_eV": -2.031, "slab_gap_eV": 3.293, "highest_filled_state_shares": {"O": 0.95, "Si": 0.0, "Hf": 0.04, "Sc": 0.01, "W": 0.0}, "lowest_empty_state_shares": {"O": 0.37, "Si": 0.0, "Hf": 0.05, "Sc": 0.04, "W": 0.54}, "threshold_shift_V": 0.693, "largest_force_left_eV_per_angstrom": 0.111, "dopants": {"Sc": {"effective_coordination_number": 4.89, "oxygen_bond_angstrom": 2.098, "share_of_its_oxygens_on_Si": 0.18, "share_of_its_oxygens_on_Hf": 0.71}, "W": {"effective_coordination_number": 4.41, "oxygen_bond_angstrom": 1.839, "share_of_its_oxygens_on_Si": 0.17, "share_of_its_oxygens_on_Hf": 0.5}}, "Si_O_Si_bridges": 43, "oxygens_on_one_Si": 10, "O_O_bonds": 0}, "structure_from_the_learned_potentials": {"cell_angstrom": [10.5, 10.5, 30.0], "elements": "O Si O O O O Si O O O Si O O O Si O O Si O Si O Si O O O Si O Si Si O Si Si O O O O Si O O O O O Si O O O O O Si Si Si Si O O O O O O O O Si O O Si Si Si O O Si O Si O Hf O O O Hf Hf Hf O O O Hf Hf O O O Hf Hf O O Hf O O O O Hf O O Hf Hf Hf O O O O O O Hf O Hf O O O O O Hf O Hf Hf O Hf O Hf O O O O O O Hf O Hf O O O O O Hf Hf O O O O O Sc O O W O O O Sc Sc O O W O W O Sc O O O O O O O O W", "tags": "10101111011001011011101010001011110111000010000100101010010000010110110022222221112212211212111112211222112221112121212121212121221122121211121111111111111111111111111111", "positions_angstrom": [[6.825, 4.63, 12.566], [9.276, 6.598, 8.908], [1.272, 10.486, 10.511], [2.996, 5.014, 5.191], [7.127, 2.428, 11.136], [9.571, 4.411, 12.839], [2.412, 1.904, 15.321], [0.003, 0.557, 12.806], [1.563, 6.036, 6.922], [8.94, 6.138, 10.471], [0.129, 0.93, 11.246], [9.256, 2.443, 7.475], [2.486, 1.594, 8.915], [5.174, 10.368, 13.201], [8.118, 1.306, 7.364], [9.12, 0.743, 10.608], [3.609, 5.957, 11.846], [5.619, 5.34, 8.462], [3.835, 0.535, 11.128], [2.76, 0.344, 9.93], [6.734, 10.093, 20.858], [3.418, 9.474, 7.445], [4.701, 3.448, 11.768], [8.483, 7.932, 8.39], [6.137, 2.258, 13.574], [4.455, 5.193, 5.894], [5.246, 6.572, 5.532], [1.819, 4.564, 6.258], [6.224, 3.173, 12.247], [4.248, 5.209, 7.552], [5.033, 1.192, 14.108], [1.225, 3.739, 10.252], [6.953, 8.033, 19.377], [10.173, 6.898, 12.697], [0.328, 7.123, 8.854], [4.58, 8.476, 11.594], [5.041, 10.05, 11.631], [2.821, 4.019, 10.161], [0.644, 3.569, 8.763], [4.739, 2.2, 7.608], [10.146, 8.079, 6.48], [4.772, 8.794, 6.869], [9.883, 5.582, 11.746], [6.522, 4.073, 7.943], [7.016, 1.912, 6.33], [3.622, 9.763, 9.048], [6.17, 6.789, 7.99], [6.463, 10.385, 10.877], [5.922, 2.996, 6.852], [5.887, 7.631, 6.616], [7.522, 1.048, 10.373], [8.675, 8.676, 6.964], [8.772, 9.039, 14.018], [8.685, 10.321, 7.013], [0.724, 2.444, 11.099], [0.257, 4.085, 6.155], [2.465, 3.141, 6.78], [0.713, 5.079, 10.978], [2.119, 8.528, 7.298], [7.323, 1.287, 8.779], [10.026, 3.853, 7.609], [3.101, 0.407, 6.712], [5.366, 3.873, 5.592], [4.232, 7.249, 12.607], [0.922, 7.451, 7.361], [6.594, 5.65, 13.799], [5.56, 6.816, 13.396], [9.201, 5.213, 8.009], [4.052, 4.677, 10.951], [5.236, 5.263, 9.999], [3.167, 1.871, 7.46], [7.318, 8.254, 6.126], [9.88, 2.573, 23.279], [8.525, 9.577, 24.74], [3.275, 6.073, 24.75], [8.525, 6.073, 24.741], [9.893, 6.072, 23.273], [7.224, 4.321, 24.379], [9.893, 9.574, 23.271], [7.164, 6.07, 20.872], [4.267, 0.739, 19.028], [9.528, 9.485, 21.12], [1.978, 7.823, 24.38], [7.23, 7.824, 24.371], [8.919, 4.412, 16.181], [8.467, 0.837, 22.79], [6.075, 2.575, 24.808], [3.068, 1.075, 20.637], [5.83, 6.22, 19.274], [3.217, 4.316, 22.799], [9.773, 6.001, 21.136], [1.97, 0.825, 24.387], [6.346, 10.089, 17.82], [3.896, 9.589, 21.062], [4.52, 6.095, 21.173], [9.444, 8.085, 18.854], [10.351, 10.414, 14.646], [0.823, 2.573, 24.809], [5.746, 4.321, 22.995], [5.241, 1.481, 17.326], [0.55, 4.389, 19.954], [4.641, 6.074, 23.277], [0.497, 4.321, 22.997], [6.085, 6.078, 24.799], [3.09, 5.508, 15.62], [3.163, 2.089, 16.786], [3.229, 7.826, 22.795], [5.745, 0.827, 22.995], [4.628, 2.575, 23.286], [9.285, 4.805, 18.959], [5.432, 9.517, 19.503], [1.984, 5.676, 20.688], [6.086, 9.572, 24.801], [9.072, 0.33, 18.91], [5.756, 7.825, 22.983], [7.199, 2.448, 20.674], [7.224, 0.826, 24.378], [10.314, 2.284, 17.786], [4.64, 9.575, 23.279], [8.553, 7.592, 20.684], [3.266, 2.576, 24.768], [3.015, 7.544, 20.699], [8.468, 4.314, 22.791], [3.561, 4.306, 20.647], [0.834, 6.077, 24.804], [1.228, 0.372, 20.194], [3.274, 9.576, 24.751], [4.396, 2.54, 21.198], [0.497, 0.828, 22.996], [3.216, 0.837, 22.8], [6.961, 4.467, 16.925], [1.364, 8.241, 19.874], [1.972, 4.32, 24.386], [8.517, 2.575, 24.759], [6.683, 4.405, 19.024], [0.507, 7.824, 22.986], [6.222, 4.878, 15.128], [8.48, 7.826, 22.786], [8.214, 0.824, 20.73], [8.068, 4.224, 20.574], [0.824, 9.862, 17.689], [0.833, 9.571, 24.802], [2.096, 2.984, 20.12], [4.339, 7.789, 19.203], [1.463, 3.207, 15.14], [10.124, 3.754, 14.628], [2.358, 7.824, 16.654], [5.401, 0.705, 15.584], [2.134, 6.97, 15.204], [5.193, 3.447, 17.04], [3.556, 1.855, 14.148], [8.0, 6.426, 14.01], [3.135, 4.18, 17.18], [10.048, 5.663, 17.254], [9.098, 7.338, 16.237], [0.645, 8.437, 14.664], [9.02, 1.373, 17.11], [1.58, 0.535, 15.264], [0.276, 9.594, 19.27], [0.474, 5.963, 15.197], [7.852, 8.492, 17.512], [9.453, 1.772, 15.286], [4.063, 4.978, 18.833], [9.03, 10.104, 16.449], [7.408, 2.196, 17.333], [1.241, 4.828, 18.034], [3.123, 7.647, 13.764], [9.803, 2.963, 20.986], [6.749, 6.449, 17.43], [9.473, 7.469, 14.376]]}, "structure_after_r2SCAN": {"cell_angstrom": [10.5, 10.5, 30.0], "elements": "O Si O O O O Si O O O Si O O O Si O O Si O Si O Si O O O Si O Si Si O Si Si O O O O Si O O O O O Si O O O O O Si Si Si Si O O O O O O O O Si O O Si Si Si O O Si O Si O Hf O O O Hf Hf Hf O O O Hf Hf O O O Hf Hf O O Hf O O O O Hf O O Hf Hf Hf O O O O O O Hf O Hf O O O O O Hf O Hf Hf O Hf O Hf O O O O O O Hf O Hf O O O O O Hf Hf O O O O O Sc O O W O O O Sc Sc O O W O W O Sc O O O O O O O O W", "tags": "10101111011001011011101010001011110111000010000100101010010000010110110022222221112212211212111112211222112221112121212121212121221122121211121111111111111111111111111111", "positions_angstrom": [[6.963, 4.809, 12.536], [9.276, 6.598, 8.908], [1.31, 10.546, 10.55], [2.996, 5.014, 5.191], [7.216, 2.641, 11.024], [9.664, 4.64, 12.858], [2.598, 2.278, 15.27], [0.082, 0.722, 12.804], [1.563, 6.036, 6.922], [8.952, 6.212, 10.481], [0.19, 1.044, 11.237], [9.256, 2.443, 7.475], [2.486, 1.594, 8.915], [5.166, 10.539, 13.225], [8.118, 1.306, 7.364], [9.182, 0.888, 10.602], [3.676, 6.102, 11.826], [5.619, 5.34, 8.462], [3.895, 0.636, 11.087], [2.792, 0.366, 9.933], [7.147, 10.622, 20.838], [3.418, 9.474, 7.445], [4.796, 3.606, 11.809], [8.483, 7.932, 8.39], [6.33, 2.381, 13.469], [4.455, 5.193, 5.894], [5.246, 6.572, 5.532], [1.819, 4.564, 6.258], [6.353, 3.358, 12.188], [4.248, 5.209, 7.552], [5.168, 1.416, 14.065], [1.26, 3.829, 10.234], [7.268, 8.57, 19.314], [10.278, 7.123, 12.611], [0.328, 7.123, 8.854], [4.713, 8.621, 11.547], [5.111, 10.203, 11.65], [2.864, 4.098, 10.181], [0.644, 3.569, 8.763], [4.739, 2.2, 7.608], [10.146, 8.079, 6.48], [4.772, 8.794, 6.869], [9.966, 5.756, 11.723], [6.522, 4.073, 7.943], [7.016, 1.912, 6.33], [3.622, 9.763, 9.048], [6.17, 6.789, 7.99], [6.551, 10.569, 10.968], [5.922, 2.996, 6.852], [5.887, 7.631, 6.616], [7.587, 1.194, 10.374], [8.675, 8.676, 6.964], [8.905, 9.303, 13.996], [8.685, 10.321, 7.013], [0.794, 2.55, 11.11], [0.257, 4.085, 6.155], [2.465, 3.141, 6.78], [0.753, 5.194, 10.923], [2.119, 8.528, 7.298], [7.323, 1.287, 8.779], [10.026, 3.853, 7.609], [3.101, 0.407, 6.712], [5.366, 3.873, 5.592], [4.344, 7.399, 12.543], [0.922, 7.451, 7.361], [6.751, 5.854, 13.748], [5.667, 6.967, 13.338], [9.201, 5.213, 8.009], [4.087, 4.781, 10.969], [5.269, 5.326, 9.999], [3.167, 1.871, 7.46], [7.318, 8.254, 6.126], [10.234, 3.19, 23.253], [8.879, 10.194, 24.714], [3.628, 6.69, 24.724], [8.879, 6.689, 24.715], [10.247, 6.689, 23.246], [7.577, 4.937, 24.353], [10.247, 10.191, 23.245], [7.499, 6.66, 20.84], [4.59, 1.282, 19.022], [9.908, 10.094, 21.101], [2.332, 8.439, 24.354], [7.584, 8.44, 24.345], [9.105, 4.802, 16.2], [8.82, 1.454, 22.763], [6.429, 3.192, 24.782], [3.409, 1.668, 20.616], [6.136, 6.778, 19.24], [3.571, 4.932, 22.772], [10.109, 6.628, 21.108], [2.324, 1.442, 24.361], [6.662, 10.622, 17.802], [4.269, 10.192, 21.064], [4.86, 6.689, 21.144], [9.755, 8.687, 18.84], [10.548, 10.685, 14.656], [1.176, 3.19, 24.783], [6.1, 4.938, 22.969], [5.465, 1.909, 17.256], [0.88, 4.997, 19.963], [4.994, 6.69, 23.251], [0.851, 4.937, 22.97], [6.439, 6.695, 24.773], [3.288, 5.843, 15.59], [3.38, 2.51, 16.713], [3.583, 8.442, 22.769], [6.098, 1.444, 22.969], [4.982, 3.191, 23.26], [9.595, 5.356, 18.97], [5.792, 10.083, 19.504], [2.323, 6.282, 20.664], [6.44, 10.188, 24.775], [9.412, 0.893, 18.87], [6.109, 8.442, 22.957], [7.553, 3.012, 20.685], [7.577, 1.443, 24.352], [10.53, 2.796, 17.598], [4.994, 10.192, 23.253], [8.868, 8.2, 20.654], [3.62, 3.193, 24.742], [3.352, 8.145, 20.677], [8.821, 4.931, 22.764], [3.897, 4.903, 20.618], [1.187, 6.694, 24.777], [1.578, 0.984, 20.106], [3.628, 10.193, 24.725], [4.732, 3.14, 21.168], [0.85, 1.444, 22.97], [3.569, 1.454, 22.774], [7.166, 4.906, 16.93], [1.698, 8.84, 19.872], [2.326, 4.937, 24.36], [8.871, 3.192, 24.732], [6.967, 4.943, 19.046], [0.861, 8.441, 22.96], [6.424, 5.11, 15.106], [8.834, 8.442, 22.76], [8.586, 1.406, 20.708], [8.38, 4.807, 20.57], [1.161, 10.375, 17.645], [1.186, 10.187, 24.776], [2.431, 3.583, 20.093], [4.665, 8.386, 19.187], [1.641, 3.558, 15.044], [10.288, 4.073, 14.63], [2.45, 8.161, 16.563], [5.571, 1.028, 15.56], [2.286, 7.257, 15.132], [5.4, 3.885, 17.125], [3.74, 2.176, 14.105], [8.126, 6.697, 13.989], [3.398, 4.599, 17.212], [10.3, 6.043, 17.194], [9.337, 7.703, 16.196], [0.803, 8.714, 14.544], [9.234, 1.819, 17.045], [1.746, 0.912, 15.22], [0.61, 10.172, 19.235], [0.644, 6.243, 15.124], [8.146, 8.943, 17.449], [9.61, 2.104, 15.211], [4.358, 5.568, 18.796], [9.271, 10.494, 16.453], [7.626, 2.66, 17.285], [1.524, 5.308, 18.022], [3.26, 7.894, 13.677], [10.149, 3.558, 20.989], [6.981, 6.918, 17.369], [9.62, 7.736, 14.3]]}, "run_times": ["melt and quench of 2 cells with the learned potential PET-MAD, 64 runs (170 atoms): 4,254 to 5,451 s each on 4 vCPUs (AMD EPYC).", "r²SCAN relaxation, 128 runs (170 atoms): 150 to 1,060 s each on 16 vCPUs (AMD EPYC, Intel Xeon).", "HSE06 single point, 4 runs (170 atoms): 448 to 1,343 s each on 16 vCPUs (AMD EPYC, Intel Xeon)."]}